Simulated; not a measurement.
{"formula": "K3Sr(CO3)(PO4)", "space_group": "P2_1/m", "property": "relaxed structure and formation energy", "method": {"name": "r²SCAN", "program": "dft", "known_error": "On oxides and halides in our tests, it missed measured formation enthalpies by 0.07 eV per atom and volumes by 1% on average. Its competing phases and elements may have used any of our builds. Put on one zero, their energies agreed within 0.13 meV per atom in nine of ten, but about one magnetic run in fifty ended in another state."}, "notes": ["The hull is built from a list of measured and predicted phases of these elements, in the same method. Most of those were relaxed by a learned potential and then loosely by DFT, which in a few left the potential's cell as it was.", "A label such as K1 counts that element's sites, in the structure's order.", "Our list of phases has no other structure of this formula, so none was compared.", "The relaxed crystal is itself among the listed phases, one from the Materials Project.", "The gap in r²SCAN is typically 20 to 30% too narrow, by our tests."], "structure": {"cell": {"a": 5.603, "b": 7.459, "c": 9.993, "beta": 91.01}, "sites": [["K", "2e", 0.2426, 0.25, 0.4178], ["K", "4f", 0.2531, 0.5027, 0.7495], ["Sr", "2e", 0.7745, 0.25, 0.8778], ["C", "2e", 0.7489, 0.25, 0.5748], ["P", "2e", 0.2994, 0.25, 0.0906], ["O", "2e", 0.2083, 0.25, 0.9431], ["O", "2e", 0.5551, 0.25, 0.6436], ["O", "2e", 0.5757, 0.25, 0.0905], ["O", "2e", 0.7383, 0.25, 0.4461], ["O", "2e", 0.9536, 0.25, 0.6368], ["O", "4f", 0.2128, 0.0812, 0.1657]], "relaxed_in": "r²SCAN", "before_relaxation": {"source": "a calculated one from the Materials Project", "space_group": "P2_1/m", "cell": {"a": 5.763, "b": 7.599, "c": 10.032, "beta": 90.85}, "sites": [["K", "2e", 0.2389, 0.25, 0.4164], ["K", "4f", 0.2519, 0.5054, 0.758], ["Sr", "2e", 0.7741, 0.25, 0.8656], ["C", "2e", 0.7366, 0.25, 0.5631], ["P", "2e", 0.2987, 0.25, 0.0894], ["O", "2e", 0.1869, 0.25, 0.9463], ["O", "2e", 0.5496, 0.25, 0.6356], ["O", "2e", 0.5686, 0.25, 0.076], ["O", "2e", 0.7204, 0.25, 0.4335], ["O", "2e", 0.9403, 0.25, 0.6222], ["O", "4f", 0.2244, 0.0825, 0.169]]}}, "values": {"formation_energy_eV_per_atom": -2.422, "energy_above_hull_meV_per_atom": 28, "cohesive_energy_eV_per_atom": 5.13, "band_gap_eV": 4.77, "gap_is_direct": false, "least_direct_gap_eV": 4.78, "density_g_per_cm3": 2.86, "volume_Å3_per_atom": 16.06, "magnetic_order": "none", "dimensions_of_bonding": 3, "is_polar": false, "nearest_neighbours_Å": {"C–O": 1.29, "P–O": 1.55, "Sr–O": 2.42, "K–O": 2.61}, "neighbours": {"K1": "6 O at 2.75 to 2.84 Å", "K2": "7 O at 2.61 to 3.15 Å [distorted KO₇ pentagonal bipyramid]", "Sr": "6 O at 2.42 to 2.63 Å [1 more O at 3.25 Å]", "C": "3 O (2 at 1.29 and 1 at 1.30 Å)", "P": "4 O at 1.55 Å", "O1 and O3": "1 P at 1.55 Å, 1 Sr at 2.42 to 2.51 Å and 2 K at 2.61 to 2.72 Å", "O2 and O5": "1 C at 1.29 to 1.30 Å, 1 Sr at 2.62 to 2.63 Å and 3 K at 2.75 to 2.83 Å", "O4": "1 C at 1.29 Å and 4 K (2 at 2.69, 1 at 2.79 and 1 at 2.84 Å)", "O6": "1 P at 1.55 Å, 1 Sr at 2.51 Å and 3 K (2 at 2.82 and 1 at 3.15 Å)"}, "shortest_distances_of_other_pairs_Å": {"K–P": 3.29, "K–Sr": 3.54, "K–K": 3.69}, "lowest_mixture_of_other_formulas": [{"formula": "KSrPO4", "space_group": "Pnma", "share_of_atoms": 0.538, "formation_energy_eV_per_atom": -2.909, "structure_is_from": "the Materials Project"}, {"formula": "K2CO3", "space_group": "P2_1/c", "share_of_atoms": 0.462, "formation_energy_eV_per_atom": -1.914, "structure_is_from": "the Materials Project"}], "energy_above_that_mixture_meV_per_atom": 28}, "notes_on_the_results": {"notes": ["DFT reaches this structure both by itself and after a learned potential has taken the relaxation's first steps. No distortion of lower symmetry was looked for, except any that an order of spins or orbitals brings, so the crystal may be unstable against one.", "Through its 6 O, Sr shares an edge with 1 C, and corners with 4 P. Through its 3 O, C shares an edge with 1 Sr. Through its 4 O, P shares corners with 4 Sr. That count leaves out K.", "The formation energy is relative to bcc K, fcc Sr (ferromagnetic in r²SCAN, unlike the real metal; the moments lower that metal by about 8 meV per Sr atom), graphite, black P (measured enthalpies usually start from red P or else from white P, which lies higher) and O₂ molecules.", "No moments survive from a start with parallel spins.", "The band gap is indirect, from the zone-boundary point k = (0, 0, 0.5) to Γ. The least direct gap lies at Γ. Here k is in the reciprocal axes of the conventional cell."]}, "run_times": {"relaxation_and_ground_state": ["The learned potential PET-MAD, first guess at the structure, which DFT may not use (26 atoms): 17 s on 4 vCPUs (Intel Xeon).", "r²SCAN single point, 3 runs (26 atoms): from 8 s (24 k-points, spin-polarised) to 31 s (96 k-points) on 16 vCPUs (Intel Xeon), summing to 54 s.", "r²SCAN relaxation, 2 runs (26 atoms): 13 s (18 k-points, 6 steps) and 18 s (24 k-points, 5 steps) on 16 vCPUs (Intel Xeon).", "r²SCAN single point with band energies, 2 runs (26 atoms, 24 k-points): 8 s (bands at 20 k-points) and 17 s (bands at 74 k-points) on 16 vCPUs (Intel Xeon).", "Together these used 30 vCPU-minutes."]}}